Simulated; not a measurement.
{"formula": "CuInSe2", "space_group": "I-42d", "property": "the elastic constants, and the bulk, shear and Young's moduli, in a hybrid", "method": {"name": "small strains in a hybrid, starting from the crystal as relaxed in r²SCAN0", "program": "dft", "run_in": "r²SCAN0", "as_run": ["The DFT code strained the relaxed crystal in r²SCAN0. Its stresses aren't corrected for its coarse k-mesh, since r²SCAN's gap is so narrow that a strain may close it."], "in_general": "The crystal is strained slightly along each independent direction, in the hybrid that relaxed it and its own magnetic order. Each cell's atoms are relaxed on a coarse k-mesh, and r²SCAN's change of stress on a fine one corrects for that, except in a magnetic or correlated insulator, or where a strain nearly closes r²SCAN's gap. The moduli are Hill's means at 0 K. The DFT code relaxes the crystal and each strained cell's atoms, and gives the stresses. Our own scripts combine them and fit the constants."}, "caution": "Some of these results are doubtful; see the notes after them.", "structure": {"cell": {"a": 5.794, "c": 11.648}, "sites": [["Cu", "4a", 0, 0, 0], ["In", "4b", 0, 0, 0.5], ["Se", "8d", 0.2279, 0.25, 0.125]], "relaxed_in": "r²SCAN0", "starting_structure": "a measured one from the Crystallography Open Database"}, "values": {"bulk_modulus_in_GPa": 62, "shear_modulus_in_GPa": 24, "Young's_modulus_in_GPa": 65}, "notes_on_the_results": {"notes": ["The DFT code strained the relaxed crystal in r²SCAN0. Its stresses aren't corrected for its coarse k-mesh, since r²SCAN's gap is so narrow that a strain may close it.", "Elastic constants in GPa (atoms relaxed under strains of about 1%, x along a and y in the plane of a and b): C₁₁ = 80.3, C₁₂ = 51.5, C₁₃ = 52.6, C₃₃ = 83.3, C₄₄ = 35.0, C₆₆ = 34.3.", "A polycrystal, by Hill's mean: bulk modulus 61.9 GPa, shear modulus 24.5 GPa, Young's modulus 64.9 GPa, Poisson's ratio 0.33."]}, "run_times": {"this_calculation": ["r²SCAN0 relaxation in a fixed cell for the elastic constants, 5 runs (8 atoms, 75 k-points): from 2.0 min (2 steps) to 9.3 min (6 steps) on 16 vCPUs, summing to 35 min."]}}